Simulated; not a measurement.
{"formula": "Sc3Mg4In", "space_group": "Immm", "property": "Bader charges", "method": {"name": "r²SCAN, with Bader's analysis of the density", "program": "our DFT code", "known_error": "In our tests on over 100 crystals, our DFT code's and VASP's mean charges of an element differed by 0.01 e in the median, and by about 0.3 e at most, in perchlorates, where our DFT code's match a calculation with all the electrons."}, "notes": ["Sites are numbered by element in the order of the structure's list, and are given only where an element's atoms differ by 0.05 e or more.", "A Bader charge is not an oxidation state: in a salt it's usually smaller, and in an alloy it also counts how the atoms share the space.", "Our own script averages the atoms' charges, and gives any maximum of the density on a bond between two like atoms of a non-metal or metalloid to those atoms.", "Electrons between the atoms, as in an electride, count as an atom's unless the density has a maximum there.", "The remaining notes are on the crystal's structure and ground state.", "r²SCAN can give a metal moments that are too large, or that the real one lacks, and can choose the wrong order."], "values": {"mean_charges_e": {"Sc": 0.92, "Mg": -0.07, "In": -2.5}, "charges_of_unlike_sites_e": {"Sc1": 0.85, "Sc2": 0.96, "Mg1": -0.3, "Mg2": 0.16}, "mean_basin_volumes_Å3": {"Sc": 17.5, "Mg": 21.7, "In": 42.9}}, "structure": {"cell": {"a": 4.415, "b": 4.688, "c": 17.616}, "sites": [["Sc", "2a", 0, 0, 0], ["Sc", "4j", 0.5, 0, 0.378], ["Mg", "4i", 0, 0, 0.2461], ["Mg", "4j", 0.5, 0, 0.1299], ["In", "2c", 0.5, 0.5, 0]], "relaxed_in": "r²SCAN", "starting_structure": "a calculated one from the Alexandria database"}, "ground_state": {"method": "r²SCAN", "program": "our DFT code", "energy_above_hull_meV_per_atom": 38, "magnetic_order": "antiferromagnetic"}, "run_times": {"this_property": ["Our DFT code, r²SCAN single point with Bader charges (16 atoms, 288 k-points, spin-polarised): 70 s on 16 vCPUs (AMD EPYC)."]}}